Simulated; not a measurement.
{"formula": "Ta4NbRh", "space_group": "Cmmm", "property": "phonon-limited electrical resistivity", "method": {"name": "Harmonic phonons and their coupling to the electrons by linear response in r²SCAN, without spin–orbit coupling, and then the Boltzmann equation, whose result our own script scales to the converged plasma energy", "program": "dft", "known_error": "In our tests it gave 0.35 to 1.6 times the measured resistivities of 37 compounds, and typically 0.85 times."}, "notes": ["Ta and Nb are ordered here on sites with like surroundings, over which a real sample may mix them at random. The resistivity is the ordered model's. Scattering by disorder is left out, and can far outweigh the phonons', so the disordered alloy's may be many times higher.", "The mesh of phonons stands for a supercell 14 Å wide. The electrons' smearing of 0.4 eV, with which the phonons were calculated, can hide a weak charge-density wave. For the sums over the Fermi surface, the phonons and their coupling were interpolated onto a much denser mesh.", "The resistivity that is given without an axis is the inverse of the conductivity's mean over directions, the mean free path is a mean too, and the plasma energy a root mean square.", "Spin–orbit coupling is left out, which may matter with Ta.", "In our tests on 20 superconductors, λ in r²SCAN was typically 1.5 times the value inferred from experiment."], "caution": "Some of these results are doubtful; see the notes after them.", "values": {"resistivity_300K_microohm_cm": 13, "resistivity_by_axis_300K_microohm_cm": {"a": 10, "b": 21, "c": 11}, "resistivity_rise_300K_percent_per_K": 0.36, "resistivity_77K_microohm_cm": 1.9, "resistivity_of_8nm_wire_along_best_of_three_axes_300K_microohm_cm": 18, "current_weighted_mean_free_path_300K_nm": 10, "drude_lifetime_300K_fs": 15, "electronic_thermal_conductivity_by_wiedemann_franz_300K_W_per_m_K": 57, "plasma_energy_eV": 5.0, "plasma_energy_by_axis_eV": {"a": 5.5, "b": 4.0, "c": 5.3}, "root_mean_square_fermi_speed_1e6_m_per_s": 0.57, "states_of_both_spins_at_fermi_level_per_eV_per_atom": 0.5, "electron_phonon_coupling_lambda": 0.27, "transport_electron_phonon_coupling": 0.27, "phonon_energy_below_which_half_of_the_transport_coupling_lies_meV": 18, "phonon_energy_below_which_half_of_the_resistivity_at_77K_lies_meV": 17}, "structure": {"cell": {"a": 4.555, "b": 9.889, "c": 4.564}, "sites": [["Ta", "4i", 0, 0.3353, 0], ["Ta", "4j", 0, 0.1622, 0.5], ["Nb", "2a", 0, 0, 0], ["Rh", "2c", 0.5, 0, 0.5]], "relaxed_in": "r²SCAN", "starting_structure": "a calculated one from the Alexandria database"}, "ground_state": {"method": "r²SCAN", "program": "dft", "energy_above_hull_meV_per_atom": 9, "magnetic_order": "none"}, "notes_on_the_results": {"notes": ["The density of states is averaged over much less than 0.1 eV, and a mean over that range differs from it.", "In μΩ cm, the resistivity is 1207 times the transport coupling, λ_tr, over the square of the plasma energy in eV, times 0.96 for how fully 300 K excites the phonons, and times 1.01 for the rest: the current favours the states that scatter least, and the bands change within kT of the Fermi level. The rise with temperature and the value at 77 K are by Ziman's formula, which at 77 K lay 10 to 80% above the full Boltzmann equation in our tests.", "The wire is a square one along a, the best of three directions at right angles, whose walls scatter every electron diffusely. Wires in other directions may differ: in our two tests on cubic metals, they gave up to 7% more in NiAl, and about twice as much in ReO₃.", "The mean free path isn't scaled to the converged plasma energy, and its convergence with the mesh for the Fermi surface wasn't checked. With an eighth of the points on the mesh for the Fermi surface, the resistivity comes out within 1%, and the wire's differs by under 1%. The full mesh's density of states is within 3% of the converged one. The phonons' own mesh wasn't refined. The phonons were calculated directly at none of the wavevectors that would double the primitive cell, so an instability there could be missed."]}, "run_times": {"this_property": ["r²SCAN single point, 2 runs (6 atoms): 6 s (96 k-points) and 18 s (864 k-points) on 4 vCPUs (Intel Xeon).", "r²SCAN relaxation (6 atoms, 420 k-points, 2 steps): 13 s on 4 vCPUs (Intel Xeon).", "r²SCAN DFPT electron–phonon coupling with its ground state, Boltzmann resistivity and Eliashberg equations (6 atoms, 6×6×6 k-mesh, 3×3×3 q-mesh, 18×18×18 fine k- and q-mesh): 17 min on 60 vCPUs (Intel Xeon).", "Together these used 17 vCPU-hours."]}}